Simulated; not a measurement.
{"formula": "W10O29", "space_group": "P2/m", "property": "surface energy and work function", "of": {"face": "(0 0 1)", "termination": "WO, with O at 0.19 Å beneath it as cut"}, "method": {"name": "r²SCAN on a slab", "program": "dft", "known_error": "In our r²SCAN tests, work functions were 0.2 eV too low on average and up to 0.7 (37 faces of 16 crystals), and five elements' mean surface energies within 21% of measurement; compounds' are untested."}, "notes": ["The surface stress is rough: in our test on one face of a metal, it went from 0.8 to 1.9 N/m with the mesh and the thickness.", "The cut breaks 13.2 W–O (1.79 to 2.28 Å) bonds per nm², for the two new faces together.", "The slab's atoms weren't shaken in DFT, so any distortion that orders the orbitals at the face may have been missed. In our tests with a U on six faces whose ions have a choice of orbitals, shaking lowered two surface energies, by 12 and 23%.", "The slab is bare and stoichiometric. A learned potential (PET-OMat) chose its cut and starting positions, from which r²SCAN relaxed it. A reconstruction may have been missed, and no other thickness was tried.", "The values leave out spin–orbit coupling."], "caution": "Some of these results are doubtful; see the notes after them.", "structure": {"cell": {"a": 12.075, "b": 3.776, "c": 23.702, "beta": 94.38}, "sites": [["W", "2m", 0.0167, 0, 0.824], ["W", "2m", 0.1133, 0, 0.329], ["W", "2m", 0.1441, 0, 0.9739], ["W", "2m", 0.1767, 0, 0.6195], ["W", "2m", 0.2345, 0, 0.4856], ["W", "2m", 0.2728, 0, 0.1232], ["W", "2m", 0.308, 0, 0.7735], ["W", "2m", 0.3999, 0, 0.2755], ["W", "2m", 0.4351, 0, 0.9254], ["W", "2m", 0.4748, 0, 0.5683], ["O", "1a", 0, 0, 0], ["O", "1d", 0.5, 0, 0], ["O", "2m", 0.0359, 0, 0.6385], ["O", "2m", 0.0506, 0, 0.2591], ["O", "2m", 0.0827, 0, 0.8956], ["O", "2m", 0.1248, 0, 0.5321], ["O", "2m", 0.1254, 0, 0.1538], ["O", "2m", 0.1626, 0, 0.7909], ["O", "2m", 0.1706, 0, 0.4164], ["O", "2m", 0.2089, 0, 0.0507], ["O", "2m", 0.251, 0, 0.6869], ["O", "2m", 0.2582, 0, 0.3122], ["O", "2m", 0.2915, 0, 0.9486], ["O", "2m", 0.3209, 0, 0.5745], ["O", "2m", 0.3341, 0, 0.2061], ["O", "2m", 0.37, 0, 0.8449], ["O", "2m", 0.4013, 0, 0.4792], ["O", "2m", 0.4171, 0, 0.1029], ["O", "2m", 0.4558, 0, 0.7428], ["O", "2m", 0.4664, 0, 0.3621], ["O", "2n", 0.0193, 0.5, 0.818], ["O", "2n", 0.1127, 0.5, 0.3382], ["O", "2n", 0.1449, 0.5, 0.9733], ["O", "2n", 0.1805, 0.5, 0.6107], ["O", "2n", 0.2534, 0.5, 0.4886], ["O", "2n", 0.2703, 0.5, 0.1282], ["O", "2n", 0.3089, 0.5, 0.7661], ["O", "2n", 0.4009, 0.5, 0.2844], ["O", "2n", 0.4374, 0.5, 0.9226], ["O", "2n", 0.4737, 0.5, 0.562]], "relaxed_in": "r²SCAN", "starting_structure": "a measured one from the Crystallography Open Database", "slab": {"atoms": 78, "thickness_A": 23.6, "surface_cell": {"a": 3.78, "b": 12.07, "gamma": 90.0}}}, "values": {"surface_energy_J_per_m2": 1.4, "work_function_eV": 4.56, "tensile_surface_stress_averaged_over_directions_N_per_m": 2.7, "outer_atoms_move_out_from_slab_middle_A": {"W": -0.06, "O": 0.36}}, "ground_state": {"method": "r²SCAN", "program": "dft", "energy_above_hull_meV_per_atom": 4, "magnetic_order": "none"}, "notes_on_the_results": {"notes": ["The final run, on a finer mesh than the relaxation's, leaves forces of up to 0.08 eV/Å, so the moves are rough.", "In r²SCAN+U (U = 3 eV on W) the crystal is a metal. Here it's relaxed and cut without the U, which our slabs keep only for closed shells, or for magnets with a clear gap. The slab's d or f electrons may still have settled in other orbitals than the crystal's, which isn't checked directly.", "Another cut of this face gives 1.1 J/m².", "The remaining notes are on the crystal's structure and ground state.", "The ground state's Fermi level lies about 0.6 eV above a gap of about 1.2 eV, with 4 electrons between them for every 78 atoms."]}, "run_times": {"this_property": ["The learned potential PET-OMat, first guess at the structure, which DFT may not use (78 atoms): 28 s on 4 vCPUs (AMD EPYC).", "The learned potential PET-OMat, screening and relaxations of candidate slabs, 4 runs: from 3.3 min (at most 112 atoms, 1 face) to 16 min (at most 200 atoms, 7 faces) on 16 vCPUs, summing to 31 min.", "r²SCAN relaxation in a fixed cell, 6 runs (78 atoms, cell with vacuum): from 2.5 min (30 k-points, 11 steps) to 12 min (20 k-points, 9 steps) on 16 vCPUs, summing to 33 min.", "r²SCAN single point, 9 runs (78 atoms): from 81 s (45 k-points, cell with vacuum) to 6.5 min (270 k-points) on 16 vCPUs, summing to 29 min.", "Together these used 25 vCPU-hours.", "These runs were for 6 cuts of its faces together."]}}